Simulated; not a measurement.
{"formula": "Ba2FeO4", "space_group": "Pnma", "property": "band gap and magnetic moments under pressure", "method": {"name": "r²SCAN+U (U = 2.5 eV on Fe), from cells of slightly less and more volume with the shape and atoms relaxed, at 0 K", "program": "dft", "known_error": "In our tests of r²SCAN on nine mostly stiff crystals without moments, the gap's dE/d ln V was on average 1.0 eV from the measured one and its dE/dP 7 meV per GPa, though a soft crystal's error per GPa can be many times that, and those tests say nothing of a magnet's slopes."}, "notes": ["The remaining notes are on the crystal's structure and ground state.", "In our tests on oxides, the gap in r²SCAN with a U missed measured ones by 0.5 eV on average, and was about as often too wide as too narrow.", "r²SCAN+U can choose the wrong magnetic order, or give one to a crystal that really has none."], "caution": "Some of these results are doubtful; see the notes after them.", "values": {"gap_slope_with_pressure_meV_per_GPa": -1.7, "gap_slope_with_log_volume_eV": 0.11, "least_direct_gap_slope_with_log_volume_eV": -0.1, "log_moment_slope_with_log_volume": 0.12, "hydrostatic_bulk_modulus_GPa": 64.7}, "structure": {"cell": {"a": 7.663, "b": 5.988, "c": 10.262}, "sites": [["Ba", "4c", 0.0034, 0.25, 0.197], ["Ba", "4c", 0.151, 0.25, 0.5789], ["Fe", "4c", 0.2196, 0.25, 0.9182], ["O", "4c", 0.3302, 0.25, 0.0737], ["O", "4c", 0.4912, 0.25, 0.6124], ["O", "8d", 0.2103, 0.0131, 0.3582]], "relaxed_in": "r²SCAN+U (U = 2.5 eV on Fe)", "starting_structure": "a guess, made by putting other elements into another crystal's structure, and relaxing or resizing it with learned potentials"}, "ground_state": {"method": "r²SCAN+U", "program": "dft", "energy_above_hull_meV_per_atom": 39, "band_gap_eV": 1.19, "magnetic_order": "antiferromagnetic"}, "notes_on_the_results": {"notes": ["With 2% less and more volume (steps of 0.02 in ln V), and the shape and atoms relaxed, in the same magnetic order, the pressure changes by +1.37 and −1.22 GPa, which is a bulk modulus of 64.7 GPa. Each 1% of volume changes a by 0.20%, b by 0.32% and c by 0.47%.", "The r²SCAN+U gap changes by −5 meV when squeezed and by −1 meV when stretched, so dE/d ln V is 0.11 eV and dE/dP is −1.7 meV per GPa. The two sides differ, so that slope is rough.", "The least direct gap changes by 0 meV when squeezed and by −4 meV when stretched, so its dE/d ln V is −0.10 eV and its dE/dP is 1.6 meV per GPa. The two sides differ, so that slope is rough.", "The integral of the spin density's size, which is 0.60 μB per atom, changes by −0.23% when squeezed and by +0.24% when stretched, so d ln m/d ln V is 0.12.", "Its elastic constants didn't settle whether the structure is mechanically stable, and these results are for it with its symmetry kept.", "A slope of under 1 eV in the volume is within the method's error, so even its sign is unsure.", "The remaining notes are on the crystal's structure and ground state.", "The crystal lies 39 meV per atom above another structure of this formula, one from our own calculations in space group Cmce.", "In rougher runs, whose k-points may differ, another magnetic order lies only 2.6 meV per Fe above the one that is given, and has a gap in r²SCAN+U that is about 0.3 eV narrower."]}, "run_times": {"this_property": ["r²SCAN+U relaxation in a fixed cell, 9 runs (56 atoms, 54 k-points, spin-polarised): from 2.8 min to 8.4 min (both of those: 5 steps) on 16 vCPUs, summing to 45 min.", "r²SCAN+U single point with band energies, 3 runs (56 atoms, 54 k-points, spin-polarised): from 76 s (bands at 22 k-points) to 5.0 min (bands at 23 k-points) on 16 vCPUs (Intel Xeon), summing to 8.1 min.", "Together these used 14 vCPU-hours."]}}